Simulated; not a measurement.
{"formula": "AgScTe3", "space_group": "P2_1/m", "property": "electric field gradients and quadrupole couplings", "method": {"name": "r²SCAN+rVV10", "program": "dft", "known_error": "In our tests on 74 crystals, 83 quadrupole couplings of various elements lay typically 10% from the measured ones, and within 25% four times in five, though small ones can be far off."}, "notes": ["The gradients are for atoms at rest. Vzz is the tensor's principal value of largest size. A coupling is the size of eQVzz/h, for the isotope's tabulated quadrupole moment Q (Stone, IAEA, INDC(NDS)-0833, 2021). A site's number counts its element's sites in the structure's order.", "Spin–orbit coupling is left out, which can move the gradients at and beside Te. In our tests it moved some heavy elements' by next to nothing, and Bi's in Bi₂Se₃ by over half.", "The remaining notes are on the crystal's structure and ground state.", "r²SCAN+rVV10 puts Cu's and Ag's filled d levels too high, so such a compound's gap is typically 0.6 to 1.1 eV too narrow, and can close."], "caution": "Some of these results are doubtful; see the notes after them.", "structure": {"cell": {"a": 7.643, "b": 4.105, "c": 9.358, "beta": 99.44}, "sites": [["Ag", "2e", 0.1893, 0.25, 0.2566], ["Sc", "2e", 0.6085, 0.25, 0.208], ["Te", "2e", 0.098, 0.25, 0.7469], ["Te", "2e", 0.3344, 0.25, 0.5501], ["Te", "2e", 0.6634, 0.25, 0.9039]], "relaxed_in": "r²SCAN+rVV10", "starting_structure": "a calculated one from the Alexandria database"}, "values": {"sites": {"Ag": {"Vzz_1e21_V_per_m2": 5.79, "asymmetry": 0.18}, "Sc": {"Vzz_1e21_V_per_m2": 0.69, "asymmetry": 0.59, "Vzz_axis": "along a", "isotope": "45Sc", "quadrupole_coupling_size_MHz": 3.68, "highest_NQR_line_MHz": 0.76}, "Te1": {"Vzz_1e21_V_per_m2": 65.5, "asymmetry": 0.11}, "Te2": {"Vzz_1e21_V_per_m2": 64.2, "asymmetry": 0.11}, "Te3": {"Vzz_1e21_V_per_m2": -9.61, "asymmetry": 0.2}}}, "ground_state": {"method": "r²SCAN+rVV10", "program": "dft", "energy_above_hull_meV_per_atom": 101, "magnetic_order": "none"}, "notes_on_the_results": {"notes": ["At Ag, Te1, Te2 and Te3, a coarser mesh of k-points may change the gradient by up to a quarter, or by 0.04 × 10²¹ V/m² where it is small."]}, "run_times": {"this_property": ["r²SCAN+rVV10 single point with electric field gradients, 2 runs (10 atoms): 16 s (660 k-points) and 37 s (1,430 k-points) on 16 vCPUs (AMD EPYC)."]}}